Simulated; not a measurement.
{"formula": "Ca3YTi4O12", "space_group": "Pm", "property": "electric field gradients and quadrupole couplings", "method": {"name": "r²SCAN+U (U = 1.4 eV on Ti)", "program": "dft", "known_error": "In our tests on 74 crystals, none a known magnet or with a U, 83 quadrupole couplings lay typically 10% from the measured ones, but small ones can be far off, and in four salts with nearly degenerate d orbitals Fe's Mössbauer splittings were mostly 1.6 to 3 times too large."}, "notes": ["The gradients are for atoms at rest. Vzz is the tensor's principal value of largest size. A coupling is the size of eQVzz/h, for the isotope's tabulated quadrupole moment Q (Stone, IAEA, INDC(NDS)-0833, 2021). A site's number counts its element's sites in the structure's order.", "The gradients are those of the magnetic state, whose order, uneven filling of the orbitals or slight distortion can give a site a gradient or an asymmetry that the structure's symmetry forbids. Where it makes a site's atoms differ, the largest is given. An NQR line leaves out the hyperfine field of that order, which would split it.", "The remaining notes are on the crystal's structure and ground state.", "r²SCAN+U can choose the wrong magnetic order, or give one to a crystal that really has none."], "caution": "Some of these results are doubtful; see the notes after them.", "values": {"sites": {"Ca1": {"Vzz_1e21_V_per_m2": -2.01, "asymmetry": 0.43, "isotope": "43Ca", "quadrupole_coupling_size_MHz": 1.98, "highest_NQR_line_MHz": 0.416}, "Ca2": {"Vzz_1e21_V_per_m2": -2.5, "asymmetry": 0.19, "isotope": "43Ca", "quadrupole_coupling_size_MHz": 2.47, "highest_NQR_line_MHz": 0.527}, "Ca3": {"Vzz_1e21_V_per_m2": -2.27, "asymmetry": 0.21, "isotope": "43Ca", "quadrupole_coupling_size_MHz": 2.24, "highest_NQR_line_MHz": 0.479}, "Y": {"Vzz_1e21_V_per_m2": -5.29, "asymmetry": 0.14}, "Ti1": {"Vzz_1e21_V_per_m2": -1.03, "asymmetry": 0.63, "Vzz_axis": "at 33° to its shortest bond (to O)", "isotope": "49Ti", "quadrupole_coupling_size_MHz": 6.14, "highest_NQR_line_MHz": 1.26}, "Ti2": {"Vzz_1e21_V_per_m2": -1.93, "asymmetry": 0.38, "Vzz_axis": "at 42° to its shortest bond (to O)", "isotope": "49Ti", "quadrupole_coupling_size_MHz": 11.5, "highest_NQR_line_MHz": 2.43}, "O1": {"Vzz_1e21_V_per_m2": 1.49, "asymmetry": 0.68, "isotope": "17O", "quadrupole_coupling_size_MHz": 0.922, "highest_NQR_line_MHz": 0.257}, "O2": {"Vzz_1e21_V_per_m2": 1.42, "asymmetry": 0.34, "isotope": "17O", "quadrupole_coupling_size_MHz": 0.88, "highest_NQR_line_MHz": 0.258}, "O3": {"Vzz_1e21_V_per_m2": -1.71, "asymmetry": 0.92, "isotope": "17O", "quadrupole_coupling_size_MHz": 1.06, "highest_NQR_line_MHz": 0.283}, "O4": {"Vzz_1e21_V_per_m2": 1.52, "asymmetry": 0.86, "isotope": "17O", "quadrupole_coupling_size_MHz": 0.94, "highest_NQR_line_MHz": 0.254}, "O5": {"Vzz_1e21_V_per_m2": -2.11, "asymmetry": 0.4, "isotope": "17O", "quadrupole_coupling_size_MHz": 1.31, "highest_NQR_line_MHz": 0.381}, "O6": {"Vzz_1e21_V_per_m2": -1.69, "asymmetry": 0.8, "isotope": "17O", "quadrupole_coupling_size_MHz": 1.05, "highest_NQR_line_MHz": 0.286}, "O7": {"Vzz_1e21_V_per_m2": -2.31, "asymmetry": 0.27, "isotope": "17O", "quadrupole_coupling_size_MHz": 1.43, "highest_NQR_line_MHz": 0.422}, "O8": {"Vzz_1e21_V_per_m2": 1.62, "asymmetry": 0.39, "isotope": "17O", "quadrupole_coupling_size_MHz": 1.0, "highest_NQR_line_MHz": 0.293}}}, "structure": {"cell": {"a": 5.355, "b": 7.646, "c": 5.491, "beta": 90.19}, "sites": [["Ca", "1a", 0, 0, 0], ["Ca", "1a", 0.4802, 0, 0.4961], ["Ca", "1b", 0.5026, 0.5, 0.594], ["Y", "1b", 0.9799, 0.5, 0.1052], ["Ti", "2c", 0.4889, 0.2482, 0.0439], ["Ti", "2c", 0.9935, 0.2482, 0.5486], ["O", "1a", 0.5705, 0, 0.0679], ["O", "1a", 0.9079, 0, 0.5687], ["O", "1b", 0.0754, 0.5, 0.5177], ["O", "1b", 0.395, 0.5, 0.021], ["O", "2c", 0.1936, 0.2122, 0.249], ["O", "2c", 0.2898, 0.207, 0.7494], ["O", "2c", 0.7024, 0.2994, 0.3321], ["O", "2c", 0.7929, 0.3001, 0.8442]], "relaxed_in": "r²SCAN+U (U = 1.4 eV on Ti)", "starting_structure": "a calculated one from the Materials Project"}, "ground_state": {"method": "r²SCAN+U", "program": "dft", "energy_above_hull_meV_per_atom": 0, "magnetic_order": "ferromagnetic"}, "notes_on_the_results": {"notes": ["At Ti1, a coarser mesh of k-points changes the gradient by 14%.", "At Ti2, a coarser mesh of k-points changes the gradient by 10%.", "At Ca1, Ca2, Ca3, Y, O1, O2, O3, O4, O5, O6, O7 and O8, a coarser mesh of k-points may change the gradient by up to a quarter, or by 0.04 × 10²¹ V/m² where it is small.", "Where the asymmetry is near 1, Vzz's sign and axis say little.", "The remaining notes are on the crystal's structure and ground state.", "The electrons with a U may settle in several states, and this is the lowest that a search found in this cell.", "The ground state's Fermi level lies about 0.6 eV above a gap of about 2.9 eV, with 1 electron between them for every 20 atoms.", "The crystal comes out as a metal with its U, which suits insulators: a U favours moments, and an order of charges or orbitals that would open a gap can be missed."]}, "run_times": {"this_property": ["r²SCAN+U single point with electric field gradients, 2 runs (20 atoms, spin-polarised): 2.0 min (392 k-points) and 3.2 min (840 k-points) on 16 vCPUs (AMD EPYC)."]}}